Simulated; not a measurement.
{"formula": "KLaP4O12", "space_group": "P2_1", "property": "effective masses", "method": {"name": "r²SCAN without spin–orbit coupling or phonons, as the bare bands' conductivity masses, averaged over each edge's carriers at 300 K", "program": "The DFT code and BoltzTraP2 26.3.1"}, "notes": ["A carrier's mass is the harmonic mean over directions.", "The distance to the next band is the least at one k-point, among the states within 0.1 eV of the edge.", "Values are capped at 50 mₑ. A heavier mass is only rough, and the interpolation's noise can make it far too light.", "Coordinates of k are in the reciprocal axes of the conventional cell.", "The remaining notes are on the crystal's structure and ground state.", "The gap in r²SCAN is typically 20 to 30% too narrow, by our tests."], "caution": "Some of these results are doubtful; see the notes after them.", "structure": {"cell": {"a": 7.335, "b": 8.585, "c": 8.104, "beta": 92.06}, "sites": [["K", "2a", 0.2298, 0.0104, 0.2798], ["La", "2a", 0.2661, 0.693, 0.758], ["P", "2a", 0.0674, 0.0705, 0.899], ["P", "2a", 0.1236, 0.4397, 0.3954], ["P", "2a", 0.3969, 0.2686, 0.8922], ["P", "2a", 0.4979, 0.0457, 0.6195], ["O", "2a", 0.0413, 0.2869, 0.3491], ["O", "2a", 0.0468, 0.5727, 0.2724], ["O", "2a", 0.0582, 0.6045, 0.9649], ["O", "2a", 0.1091, 0.4982, 0.5672], ["O", "2a", 0.1855, 0.9311, 0.9248], ["O", "2a", 0.1873, 0.2224, 0.8641], ["O", "2a", 0.3326, 0.4323, 0.3467], ["O", "2a", 0.3299, 0.9481, 0.6113], ["O", "2a", 0.4186, 0.4266, 0.8206], ["O", "2a", 0.4556, 0.2387, 0.0676], ["O", "2a", 0.4708, 0.6475, 0.5258], ["O", "2a", 0.491, 0.6456, 0.2144]], "relaxed_in": "r²SCAN", "starting_structure": "a calculated one from the Materials Project"}, "values": {"electron_mass_mₑ": "over 50", "electron_masses_by_direction_mₑ": {"along b": "over 50", "at 14° from [101]": "over 50", "at 19° from [10−1]": "over 50"}, "electron_density_of_states_mass_mₑ": "over 50", "conduction_bottom_at": "Γ", "distance_to_the_next_conduction_band_eV": 0.0, "hole_mass_mₑ": 6.1, "hole_masses_by_direction_mₑ": {"along b": 3.3, "at 3° from [10−1]": 6.4, "at 9° from [101]": 26}, "hole_density_of_states_mass_mₑ": 8.6, "effective_density_of_valence_states_at_300_K_per_cm3": 6.4e+20, "valence_top_at": "zone-boundary point k = (0.5, 0, −0.5)", "distance_to_the_next_valence_band_eV": 0.0}, "ground_state": {"method": "r²SCAN", "program": "dft", "energy_above_hull_meV_per_atom": 0, "magnetic_order": "none"}, "notes_on_the_results": {"notes": ["The conduction band comes within 0.02 eV of its bottom at the zone-boundary point k = (0.5, 0, −0.5) too.", "Electrons, whose edge lies at Γ: 680 mₑ along b, 1000 at 14° from [101] and 1400 at 19° from [10−1], with a harmonic mean of 960. Their band comes within 0.02 eV of that edge at the zone-boundary point k = (0.5, 0, −0.5), where the gap counts as direct. Their density-of-states mass, with all bands and valleys, is 56 mₑ. At the edge's own wavevector, the next band lies 0.01 eV higher. Among the states within 0.1 eV of the edge, that vertical distance falls to zero.", "HSE06 puts a band edge in another valley, so the masses may differ from these.", "With spin–orbit coupling the conduction bottom is at a point near k = (0.33, 0, −0.33), so the electrons' masses may differ from these."], "on_the_method": {"known_error": "We have no test on bands as narrow as its electrons' and holes', whose masses depend strongly on the functional, and whose real carriers often hop as small polarons."}}, "run_times": {"this_property": ["r²SCAN single point with band energies, 6 runs (36 atoms, 3×3×3 k-mesh): from 15 s (bands at 1 k-point) to 1.9 min (bands at 320 k-points) on 16 vCPUs (AMD EPYC), summing to 6.6 min.", "BoltzTraP2, band interpolation and Boltzmann transport (36 atoms, 22 bands, 291 irreducible k-points): 8 s on 4 vCPUs (AMD EPYC).", "Together these used 1.8 vCPU-hours."]}}